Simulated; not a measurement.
{"formula": "Bi", "space_group": "R-3m", "property": "dilute substitutional solute", "of": {"solute": "Co"}, "method": {"name": "r²SCAN+rVV10 supercell, relaxed in a fixed cell and corrected for its strain", "program": "dft", "known_error": "In pure non-magnetic metals, plain r²SCAN missed 22 measured heats of solution by 0.13 eV on average and up to 0.5, 32 changes of volume by 0.6 Å³ and up to 3.8, with transition metals' the worst, and 18 bindings with a vacancy by 0.07 eV and up to 0.2, and all three heats at saturation were 0.3 to 0.7 eV too high."}, "notes": ["One atom of Co took the place of one of Bi in a supercell of 50 atoms that repeats every 12.0 Å, and the atoms were relaxed in the fixed cell.", "No site between the atoms was calculated. Each relaxation kept its starting symmetry, so a lower form with less would have been missed. Zero-point motion and the entropy of vibrations are left out.", "The values leave out spin–orbit coupling."], "structure": {"cell": {"a": 4.52, "c": 12.042}, "sites": [["Bi", "6c", 0, 0, 0.2336]], "relaxed_in": "r²SCAN+rVV10", "starting_structure": "a measured one from the Crystallography Open Database"}, "values": {"replaces": "Bi", "heat_of_solution_from_its_element_eV": 2.26, "heat_of_solution_at_saturation_eV": 2.26, "change_of_volume_Å3_per_solute_atom": -28.8, "solute_moment_μB": 1.7}, "ground_state": {"method": "r²SCAN+rVV10", "program": "dft", "energy_above_hull_meV_per_atom": 0, "magnetic_order": "none"}, "notes_on_the_results": {"notes": ["Its heat of solution is 2.26 eV, counted from ferromagnetic fcc Co (space group Fm-3m, lower in r²SCAN+rVV10 than its usual form). None of the compounds of Co that were calculated would form first, so the heat at saturation is the same. The higher that is, the less dissolves. r²SCAN puts the magnetic metal Co too low in energy beside many of its compounds, so a heat that is counted from it may be some tenths of an eV too high, above all where the solute loses its moment.", "Relaxing moves the nearest atoms: 6 Bi by 0.24 to 0.47 Å inwards. By the cell's stress and the host's bulk modulus, each atom of Co would shrink the crystal by 28.8 Å³, or 81% of a mean atom's volume. For the fixed cell's strain, 0.05 eV has been taken off its energy there. For so large a misfit, larger cells changed the heats by up to 0.2 eV in our tests. The Co has a moment of 1.66 μB. A real solute's may fluctuate or be screened, which this calculation can't show, and its size and heat depend on it. The cell has a net moment of 1.32 μB, along the solute's."]}, "run_times": {"this_property": ["Choice of a supercell: 4 s on 16 vCPUs (AMD EPYC).", "r²SCAN+rVV10 single point, 3 runs (2 atoms, 3,125 k-points): 7 to 12 s each on 4 vCPUs (AMD EPYC), summing to 29 s.", "r²SCAN+rVV10 single point, 2 runs (50 atoms, spin-polarised): 2.1 min (3×3×3 k-mesh) and 6.5 min (5×5×5 k-mesh) on 16 vCPUs (AMD EPYC).", "r²SCAN+rVV10 relaxation in a fixed cell, 3 runs (50 atoms, 3×3×3 k-mesh): from 1.7 min (5 steps) to 3.6 min (spin-polarised, 6 steps) on 16 vCPUs (AMD EPYC), summing to 8.6 min.", "Together these used 4.6 vCPU-hours.", "Its runs, timed or not, include those on the perfect crystal, but not any shared ones behind its elements' energies and its competing phases."]}}